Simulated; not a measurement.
{"formula": "La2RuPd3Ge4", "space_group": "P-4m2", "property": "surface energy and work function", "of": {"face": "(1 0 0)", "terminations": ["LaRuPdGe2, with LaPd2Ge2 at 2.15 Å beneath it as cut", "LaPd2Ge2, with LaRuPdGe2 at 2.15 Å beneath it as cut"]}, "method": {"name": "r²SCAN on a slab", "program": "dft", "known_error": "In our r²SCAN tests, work functions were 0.2 eV too low on average and up to 0.7 (37 faces of 16 crystals), and five elements' mean surface energies within 21% of measurement; compounds' are untested."}, "notes": ["The surface stress is rough: in our test on one face of a metal, it went from 0.8 to 1.9 N/m with the mesh and the thickness.", "The cut breaks 13.5 La–Ge (3.32 to 3.33 Å), 11.2 La–Pd (3.26 to 3.41 Å), 6.7 Pd–Ge (2.51 to 2.54 Å), 4.5 Ru–Pd (3.04 Å), 2.2 La–Ru (3.41 Å) and 2.2 Ru–Ge (2.51 Å) bonds per nm², for the two new faces together.", "The slab's two sides differ, so its energy and stress are their means, and any pair of numbers is in the order of the terminations.", "The slab is bare and stoichiometric. A learned potential (PET-OMat) chose its cut and starting positions, from which r²SCAN relaxed it, with its middle held. A reconstruction may have been missed, and no other thickness was tried."], "values": {"mean_surface_energy_J_per_m2": 1.25, "work_function_eV": [3.94, 3.91], "mean_tensile_surface_stress_averaged_over_directions_N_per_m": 2.2, "outer_atoms_move_out_from_slab_middle_A": [{"La": 0.03, "Ru": -0.32, "Pd": 0.12, "Ge": 0.16}, {"La": -0.14, "Pd": {"least": -0.32, "greatest": 0.12}, "Ge": {"least": -0.14, "greatest": 0.24}}]}, "structure": {"cell": {"a": 4.295, "c": 10.386}, "sites": [["La", "2g", 0, 0.5, 0.2552], ["Ru", "1a", 0, 0, 0], ["Pd", "1b", 0.5, 0.5, 0], ["Pd", "2g", 0, 0.5, 0.6303], ["Ge", "1c", 0.5, 0.5, 0.5], ["Ge", "1d", 0, 0, 0.5], ["Ge", "2g", 0, 0.5, 0.8742]], "relaxed_in": "r²SCAN", "starting_structure": "a calculated one from the Alexandria database", "slab": {"atoms": 30, "thickness_A": 12.9, "surface_cell": {"a": 4.29, "b": 10.39, "gamma": 90.0}}}, "ground_state": {"method": "r²SCAN", "program": "dft", "energy_above_hull_meV_per_atom": 19, "magnetic_order": "none"}, "run_times": {"this_property": ["The learned potential PET-OMat, first guess at the structure, which DFT may not use (10 atoms): 17 s on 4 vCPUs (Intel Xeon).", "The learned potential PET-OMat, screening and relaxations of candidate slabs, 3 runs (at most 112 atoms): from 24 s (1 face) to 3.0 min (13 faces) on 16 vCPUs (Intel Xeon), summing to 4.4 min.", "r²SCAN relaxation in a fixed cell, 4 runs (cell with vacuum): from 61 s (20 atoms, 81 k-points, 5 steps) to 2.8 min (40 atoms, 18 k-points, 6 steps) on 16 vCPUs (Intel Xeon), summing to 7.9 min.", "r²SCAN single point, 8 runs: from 20 s (10 atoms, 1,183 k-points) to 2.5 min (40 atoms, 45 k-points, cell with vacuum) on 16 vCPUs, summing to 9.5 min.", "Together these used 5.8 vCPU-hours.", "These runs were for 4 cuts of its faces together."]}}